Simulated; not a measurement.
{"formula": "LaIrPdSn2", "space_group": "P4/nmm", "property": "band gap", "method": {"name": "HSE06, without phonons or spin–orbit coupling", "program": "dft", "known_error": "In our tests HSE06 closed several narrow gaps, of up to 0.3 eV, and an optical one of 0.75 eV. A zero can also be false where the real crystal has a lower symmetry."}, "values": {"band_gap_eV": 0.0, "band_gap_with_spin_orbit_eV": null}, "structure": {"origin_choice": 2, "cell": {"a": 4.613, "c": 10.542}, "sites": [["La", "2c", 0.25, 0.25, 0.2527], ["Ir", "2c", 0.25, 0.25, 0.6282], ["Pd", "2a", 0.75, 0.25, 0], ["Sn", "2b", 0.75, 0.25, 0.5], ["Sn", "2c", 0.25, 0.25, 0.8726]], "relaxed_in": "r²SCAN", "starting_structure": "a calculated one from the Open Quantum Materials Database"}, "ground_state": {"method": "r²SCAN", "program": "dft", "energy_above_hull_meV_per_atom": 0, "band_gap_eV": 0.0, "band_gap_with_spin_orbit_eV": 0.0, "magnetic_order": "none"}, "notes_on_the_results": {"notes": ["HSE06 with spin–orbit coupling wasn't run, since so plain a metal would have no gap with it either."]}, "run_times": {"this_property": ["HSE06 single point with band energies (10 atoms, 64 k-points, bands at 4 k-points): 29 s on 16 vCPUs (AMD EPYC)."]}}